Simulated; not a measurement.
{"formula": "Ta6MoPt", "space_group": "I4/mmm", "property": "surface energy and work function", "of": {"face": "(0 0 1)", "termination": "half a plane of MoPt, with 2 Ta at 1.63 Å beneath it as cut"}, "method": {"name": "r²SCAN on a slab", "program": "dft", "known_error": "In our r²SCAN tests, work functions were 0.2 eV too low on average and up to 0.7 (37 faces of 16 crystals), and five elements' mean surface energies within 21% of measurement; compounds' are untested."}, "notes": ["The surface stress is rough: in our test on one face of a metal, it went from 0.8 to 1.9 N/m with the mesh and the thickness.", "The cut leaves half of one plane on each side, and a face that ends in a whole plane can have very different values.", "The cut breaks 24.0 Ta–Mo (2.80 to 3.29 Å), 24.0 Ta–Pt (2.80 to 3.34 Å), 9.6 Mo–Pt (3.23 Å) and 9.6 Ta–Ta (3.26 Å) bonds per nm², for the two new faces together.", "The slab is bare and stoichiometric. A learned potential (PET-OMat) chose its cut and starting positions, from which r²SCAN relaxed it. A reconstruction may have been missed, and no other thickness was tried.", "The values leave out spin–orbit coupling."], "structure": {"cell": {"a": 4.565, "c": 13.246}, "sites": [["Ta", "4e", 0, 0, 0.2481], ["Ta", "8g", 0, 0.5, 0.1231], ["Mo", "2a", 0, 0, 0], ["Pt", "2b", 0, 0, 0.5]], "relaxed_in": "r²SCAN", "starting_structure": "a calculated one from the Alexandria database", "slab": {"atoms": 32, "thickness_A": 13.2, "surface_cell": {"a": 6.46, "b": 6.46, "gamma": 90.0}}}, "values": {"surface_energy_J_per_m2": 2.89, "work_function_eV": 4.01, "tensile_surface_stress_averaged_over_directions_N_per_m": 1.7, "outer_atoms_move_out_from_slab_middle_A": {"Mo": -0.26, "Pt": -0.27}}, "ground_state": {"method": "r²SCAN", "program": "dft", "energy_above_hull_meV_per_atom": 46, "magnetic_order": "none"}, "notes_on_the_results": {"notes": ["Another cut of this face gives 3.05 J/m², as the mean of its two sides."]}, "run_times": {"this_property": ["The learned potential PET-OMat, first guess at the structure, which DFT may not use (8 atoms): 12 s on 4 vCPUs (AMD EPYC).", "The learned potential PET-OMat, screening and relaxations of candidate slabs, 3 runs (at most 112 atoms): from 31 s (1 face) to 1.9 min (14 faces) on 16 vCPUs, summing to 3.0 min.", "r²SCAN relaxation in a fixed cell, 5 runs (cell with vacuum): from 26 s (16 atoms, 64 k-points, 4 steps) to 2.4 min (48 atoms, 24 k-points, 6 steps) on 16 vCPUs, summing to 5.5 min.", "r²SCAN single point, 8 runs: from 19 s (16 atoms, 810 k-points) to 2.5 min (40 atoms, 81 k-points, cell with vacuum) on 16 vCPUs, summing to 10 min.", "r²SCAN single point, 2 runs: 2.1 min (16 atoms, 144 k-points, cell with vacuum) and 2.2 min (8 atoms, 1,440 k-points) on 4 vCPUs (Intel Xeon).", "Together these used 5.3 vCPU-hours.", "These runs were for 5 cuts of its faces together."]}}